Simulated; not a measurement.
{"formula": "Cu2AlSeS2", "space_group": "Cc", "property": "band gap", "method": {"name": "HSE06, without phonons or spin–orbit coupling", "program": "dft", "known_error": "In our tests HSE06 closed several narrow gaps, of up to 0.3 eV, and an optical one of 0.75 eV. A zero can also be false where the real crystal has a lower symmetry."}, "notes": ["The calculation keeps the crystal's symmetry, so it could miss a gap that needs orbitals or charges to order, or atoms to pair."], "structure": {"cell": {"a": 6.569, "b": 11.38, "c": 6.476, "beta": 109.02}, "sites": [["Cu", "4a", 0, 0.0921, 0], ["Cu", "4a", 0.0065, 0.2576, 0.4827], ["Al", "4a", 0.4948, 0.0843, 0.4942], ["Se", "4a", 0.3783, 0.4149, 0.1141], ["S", "4a", 0.3742, 0.0815, 0.1193], ["S", "4a", 0.3726, 0.2463, 0.6143]], "relaxed_in": "r²SCAN", "starting_structure": "a calculated one from the Open Quantum Materials Database"}, "values": {"band_gap_eV": 0.0}, "ground_state": {"method": "r²SCAN", "program": "dft", "energy_above_hull_meV_per_atom": 29, "band_gap_eV": 0.0, "magnetic_order": "none"}, "run_times": {"this_property": ["HSE06 single point with band energies (12 atoms, 80 k-points, bands at 10 k-points): 3.9 min on 16 vCPUs (AMD EPYC).", "HSE06 single point (12 atoms, 80 k-points): 2.3 min on 16 vCPUs (AMD EPYC).", "Together these used 98 vCPU-minutes."]}}